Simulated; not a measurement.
{"reaction": "[Ce(C₆H₄O₂)(H₂O)₆]⁺ + C₆H₄O₂²⁻ ⇌ [Ce(C₆H₄O₂)₂(H₂O)₄]⁻ + 2 H₂O", "what": "Binding of C₆H₄O₂²⁻, to give Ce(III) with 2 × catecholate, at a net charge of −1", "ligand": {"name": "catecholate", "as_a_neutral_molecule": "C₆H₆O₂", "SMILES_without_its_movable_protons,_and_with_its_donors_numbered": "[O-:1]c1ccccc1[O-:2]"}, "about": "An equilibrium in water at 25 °C and infinite dilution, of the sort that decides what wet etches, cleans and polishes dissolve and keep in solution. A complex here has one central atom, and is given in its lowest form found, with whatever number of bound waters that has. Ions and ligands are crossed to fill series, so many of these species would really precipitate, polymerise or react further, or form too slowly to be seen, and none of that is considered.", "series": ["Binding of C₆H₄O₂²⁻, to give M(III) with 2 × catecholate, at a net charge of −1", "Binding of L, with a charge of −2, to give Ce(III) with 2 × L, at a net charge of −1", "Binding of C₆H₄O₂²⁻, to give Ce(III) with n × catecholate, at a net charge of +3 − 2n"], "method": {"solvent": "There are two models of the water, both inside a continuum. The fuller one gives each solute 12 explicit outer waters, beyond any that are bound to its centre. The other has no outer waters. The continuum has no hydrogen bonds, and hydrates small or highly charged ions too weakly, so without outer waters a reaction that neutralises charge is often too favourable by many powers of ten.", "structures": "The learned potential OrbMol-v2, with a cheap continuum and corrections from DFT, searched the number of bound waters, the donors, the protons' places, the shape and the conformation. The lowest forms were then relaxed in B3LYP-D4 by PySCF, in C-PCM water with SMD's radii, with def2-SVP on H to F, def2-TZVP on heavier atoms (less the main groups' f functions), and diffuse functions on N, chalcogens and halogens. They were ranked by their free energy in ωB97M-V, the main method, less 8 kJ/mol for each bound water, which is our estimate of its gain from outer waters. The lowest was given outer waters, as were any close second and any likely form with one or two more bound waters, which may last only among outer ones. The lowest of those was then taken, by that method and the potential's vibrations, or by DFT's own where those were in doubt. It's used in every method. The model with no outer waters uses the form from which that cluster was begun, which needn't be its own lowest. Except under its clusters, a species is described below as it is with no outer waters.", "outer_waters": "The learned potential searched about 250 arrangements of the outer waters on that form, and B3LYP-D4 relaxed the whole of the likeliest cluster in which the solute keeps its protons and ligands. Its vibrations are from one-sided differences of DFT's forces, less the potential's estimate of their anharmonic error. A solute X has the chemical potential of X(H₂O)₁₂, less that of (H₂O)₁₂ at a twelfth of the liquid's concentration. One minimum so stands for the liquid's many arrangements. Bound waters may come off as it relaxes, which leaves more than 12 outer ones, and those further ones are subtracted at water's own chemical potential. The solute's conformation isn't searched again among the waters, so it may keep an inner hydrogen bond that they would really open. A free ligand, or an ion with only water's ligands, usually has the mean of two or three independent searches. Any CCSD(T) value with outer waters is ωB97M-V's, plus what CCSD(T) changes in the reaction without them, in which each proton is for this counted as H₃O⁺ less H₂O. There is none if a species has another form among the waters.", "free_energies": "All methods share the terms for nuclear motion: a rigid rotor with B3LYP-D4's unscaled harmonic vibrations, from differences of its forces, with Grimme's free-rotor entropy for modes under about 100 cm⁻¹. Small imaginary wavenumbers, which waters' nearly free turns often give, count as real. The terms include the spin's multiplicity and the symmetry number, which for a complex and its clusters is that of its donors on the nearest ideal polyhedron, halved if it's chiral and its ligand isn't. A linear complex has the whole molecule's, if that is larger. Other forms, conformers and orbital degeneracy aren't counted. Solutes are at 1 mol/L, and water is the pure liquid.", "stand_ins": "So it searched again, with a closed-shell element standing in for the centre, for the forms and outer waters of [Ce(C₆H₄O₂)(H₂O)₇]⁺, and for the forms and outer waters of [Ce(C₆H₄O₂)₂(H₂O)₄]⁻. DFT relaxed both results with the real element, and the second was taken if it was clearly lower or a new form.", "energies": "Final energies are single points by PySCF, in the def2-TZVPD basis with density fitting, in SMD's continuum of water at 25 °C, with SMD18's radii for Br and I and at least 2 Å for each metal. Elements past Kr have def2's scalar-relativistic core potentials, and there is no other relativity, no spin–orbit coupling and no counterpoise correction. The second continuum is C-PCM, with 1.2 times the van der Waals radii (1.32 Å for H, and at least 2.4 Å for metals) and no surface tensions. The values in a vacuum are on the same structures. There most ions with two or more negative charges don't bind their last electrons, which only the basis holds in. Ce has def2-TZVP, with no diffuse functions. Open shells are unrestricted. Several fillings of the centre's open shell were tried where its levels lie close. ", "water": "With outer waters, a water molecule's chemical potential is the step from (H₂O)₁₂ to (H₂O)₁₃, by the means of about 16 searches of each. Without them, it's that of one molecule in the continuum, at 55.34 mol/L.", "properties": "Charges, spins and Wiberg's bond orders are of ωB97M-V's orbitals in SMD, in intrinsic atomic orbitals that are built on the free atoms' Hartree–Fock orbitals. The frontier levels are that calculation's too, where the lowest empty one is often a diffuse state, and the dipole is about the centre of mass.", "tests": "Of 464 species that were searched again with twice the starts, 13 came out over 14 kJ/mol lower with outer waters, which is 2.5 powers of ten in a constant, and 13 as much higher. The largest fall was 25 kJ/mol. Of 925 searches of outer waters on ions that had several, 1 ended over 25 kJ/mol above their middle one, or the lower of two. Such a stray is left out, but wouldn't be noticed in a complex with a ligand, which nearly always has only one. In 189 reactions with no outer waters, ωB97M-V/def2-QZVPPD was 2.9 kJ/mol from the main method on average (4.2% of their free energies' mean size). In 189 reactions with no outer waters, ωB97M-V by Psi4 was 0.9 kJ/mol from the main method on average (1.3% of their free energies' mean size).", "runs": "The runs below include those on rival forms, whose warnings needn't apply to the forms that are used."}, "results": [{"model": "with 12 outer waters", "equation": "[Ce(C₆H₄O₂)(H₂O)₆]⁺ + C₆H₄O₂²⁻ ⇌ [Ce(C₆H₄O₂)₂(H₂O)₄]⁻ + 2 H₂O", "known_error": "Against 553 binding constants that were measured, or follow from measured constants, ωB97M-V's values with 12 outer waters were 2.5 powers of ten off on average (50% of their mean size), with a mean error of +1.8. The other methods' average misses were: PBE0-D3(BJ) 3.3, r²SCAN-D4 2.9, CCSD(T) 2.5 (on 131). Between like-charged cases that differ only in the ion or the ligand, the 2741 changes were off by 67% of their measured mean size, and 92% of the 1754 of a power of ten or more had the right sign. Within one oxidation state, the 2708 changes were off by 67% of their measured mean size, and 92% of the 1736 of a power of ten or more had the right sign. The check of ωB97M-V, whose marks were 2 powers of ten, 50% and 85%, was missed. For the 172 with a ligand that we class, like this one, as binding by two donors, the mean error was +2.3, with a standard deviation of 1.8. For the 7 with this case's charges, the mean error was +0.3, with a standard deviation of 2.8. For the 12 with this ion, the mean error was +1.8, with a standard deviation of 2.0. For the 9 with this ligand, the mean error was +2.7, with a standard deviation of 2.2.", "scatter": "Independent searches of one solute's outer waters scatter by about 6 kJ/mol, which here is a standard deviation of about 1.5 in the value.", "log₁₀ K of binding": {"ωB97M-V": 7.9, "PBE0-D3(BJ)": 7.8, "r²SCAN-D4": 6.2}, "agreement": "The 3 methods agree in sign, and span 1.7, or 22% of ωB97M-V's value. They share the structures and the model of the water, whose errors aren't in that spread."}, {"model": "with no outer waters", "equation": "[Ce(C₆H₄O₂)(H₂O)₇]⁺ + C₆H₄O₂²⁻ ⇌ [Ce(C₆H₄O₂)₂(H₂O)₄]⁻ + 3 H₂O", "known_error": "Against 553 binding constants that were measured, or follow from measured constants, ωB97M-V's values with no outer waters were 9.3 powers of ten off on average (185% of their mean size), with a mean error of +9.3. The other methods' average misses were: PBE0-D3(BJ) 10.0, r²SCAN-D4 10.1, LC-ωPBE-D3(BJ) 10.4, CCSD(T) 9.1 (on 188). Between like-charged cases that differ only in the ion or the ligand, the 2741 changes were off by 121% of their measured mean size, and 93% of the 1754 of a power of ten or more had the right sign. Within one oxidation state, the 2708 changes were off by 120% of their measured mean size, and 93% of the 1736 of a power of ten or more had the right sign. The check of ωB97M-V, whose marks were 2 powers of ten, 50% and 85%, was missed. For the 172 with a ligand that we class, like this one, as binding by two donors, the mean error was +9.8, with a standard deviation of 4.6. For the 7 with this case's charges, the mean error was +9.1, with a standard deviation of 3.3. For the 12 with this ion, the mean error was +8.8, with a standard deviation of 4.4. For the 9 with this ligand, the mean error was +15.7, with a standard deviation of 6.3.", "log₁₀ K of binding": {"ωB97M-V": 17.1, "PBE0-D3(BJ)": 18.3, "r²SCAN-D4": 17.6, "LC-ωPBE-D3(BJ)": 18.5}, "agreement": "The 4 methods agree in sign, and span 1.4, or 8% of ωB97M-V's value. They share the structures and the model of the water, whose errors aren't in that spread.", "in_another_continuum": {"ωB97M-V in C-PCM": 26.1}}], "free_energy's_parts_kJ_per_mol": {"ωB97M-V energy in a vacuum": -1009.4, "ωB97M-V SMD solvation": 931.1, "B3LYP-D4 nuclear motion, with spin and symmetry": -19.4, "total with no outer waters": -97.7, "ωB97M-V change to the model with outer waters": 52.8, "total with 12 outer waters": -44.9}, "species": [{"species": "[Ce(C₆H₄O₂)(H₂O)₇]⁺", "spin": "doublet", "spins_tried": ["doublet"], "ωB97M-V_⟨S²⟩": 0.75, "coordination_number": 9, "shape": "tricapped trigonal prismatic", "bonds_to_the_centre": [{"donor": "phenolic O of C₆H₄O₂", "B3LYP-D4_lengths_Å": [2.397, 2.417], "ωB97M-V_bond_orders": [0.51, 0.48]}, {"donor": "H₂O", "B3LYP-D4_lengths_Å": [2.625, 2.635, 2.638, 2.64, 2.653, 2.728, 2.728], "ωB97M-V_bond_orders": [0.27, 0.27, 0.27, 0.27, 0.26, 0.22, 0.22]}], "ωB97M-V_charges_e": {"Ce": 1.39, "C₆H₄O₂": -1.26, "H₂O, on average": 0.12}, "ωB97M-V_spin_on_the_centre": 1.01, "most_positive_proton": {"on": "O", "ωB97M-V_charge_e": 0.426, "B3LYP-D4_bond_length_Å": 0.97}, "ωB97M-V_levels_eV": {"highest filled": -7.257, "lowest empty": 0.335}, "ωB97M-V_dipole_D": 19.87, "ωB97M-V_SMD_solvation_energy_kJ_per_mol": -415.5, "B3LYP-D4_zero_point_energy_kJ_per_mol": 659.4, "symmetry_number": 0.5, "searched": {"relaxations by the learned potential": 640, "constitutions ranked by DFT": 114, "forms that DFT began to relax": 36}, "other_forms": [{"form": "[Ce(C₆H₄O₂)(H₂O)₅]⁺", "spin": "doublet", "shape": "capped trigonal prismatic", "donors": {"phenolic O of C₆H₄O₂": 2, "H₂O": 5}, "free_energy_above_it_with_no_outer_waters_kJ_per_mol": {"ωB97M-V": -10.4, "PBE0-D3(BJ)": -17.4, "r²SCAN-D4": -8.4, "LC-ωPBE-D3(BJ)": -20.6}}, {"form": "[Ce(C₆H₄O₂)(H₂O)₇]⁺", "spin": "doublet", "shape": "dodecahedral", "donors": {"phenolic O of C₆H₄O₂": 1, "H₂O": 7}, "free_energy_above_it_with_no_outer_waters_kJ_per_mol": {"ωB97M-V": 19.6, "PBE0-D3(BJ)": 11.7, "r²SCAN-D4": 13.0, "LC-ωPBE-D3(BJ)": 15.6}}], "forms_compared_with_outer_waters": {"about": "Each is from its own search, and as DFT left it. Their free energies are by ωB97M-V and the learned potential's vibrations, and are unsure by about 10 kJ/mol. ", "forms": [{"form": "[Ce(C₆H₄O₂)(H₂O)₆]⁺", "spin": "doublet", "shape": "dodecahedral", "donors": {"phenolic O of C₆H₄O₂": 2, "H₂O": 6}, "free_energy_kJ_per_mol": 0}, {"form": "[Ce(C₆H₄O₂)(H₂O)₅]⁺", "spin": "doublet", "shape": "pentagonal bipyramidal", "donors": {"phenolic O of C₆H₄O₂": 2, "H₂O": 5}, "free_energy_kJ_per_mol": 27}]}, "its_clusters_with_outer_waters": [{"its_form_in_this_cluster": {"form": "[Ce(C₆H₄O₂)(H₂O)₆]⁺", "spin": "doublet", "shape": "dodecahedral", "donors": {"phenolic O of C₆H₄O₂": 2, "H₂O": 6}}, "hydrogen_bonds_given_to_the_outer_waters": 12, "hydrogen_bonds_taken_from_them": 8, "ωB97M-V_charge_on_them_e": 0.16, "B3LYP-D4_bonds_to_the_centre_Å": {"phenolic O of C₆H₄O₂": [2.421, 2.424], "H₂O": [2.561, 2.622, 2.63, 2.634, 2.663, 2.678]}, "ωB97M-V_chemical_potential_less_that_with_no_outer_waters_kJ_per_mol": -30.5}]}, {"species": "C₆H₄O₂²⁻", "spin": "singlet", "ωB97M-V_most_negative_donor's_charge_e": -0.92, "ωB97M-V_levels_eV": {"highest filled": -6.271, "lowest empty": 1.374}, "ωB97M-V_dipole_D": 12.17, "ωB97M-V_SMD_solvation_energy_kJ_per_mol": -926.7, "B3LYP-D4_zero_point_energy_kJ_per_mol": 218.0, "symmetry_number": 2, "searched": {"relaxations by the learned potential": 132, "constitutions ranked by DFT": 1, "forms that DFT began to relax": 3}, "its_clusters_with_outer_waters": [{"hydrogen_bonds_given_to_the_outer_waters": 0, "hydrogen_bonds_taken_from_them": 6, "ωB97M-V_charge_on_them_e": -0.68, "ωB97M-V_chemical_potential_less_that_with_no_outer_waters_kJ_per_mol": -67.7}, {"hydrogen_bonds_given_to_the_outer_waters": 0, "hydrogen_bonds_taken_from_them": 6, "ωB97M-V_charge_on_them_e": -0.68, "ωB97M-V_chemical_potential_less_that_with_no_outer_waters_kJ_per_mol": -67.4}, {"hydrogen_bonds_given_to_the_outer_waters": 0, "hydrogen_bonds_taken_from_them": 6, "ωB97M-V_charge_on_them_e": -0.65, "ωB97M-V_chemical_potential_less_that_with_no_outer_waters_kJ_per_mol": -65.4}]}, {"species": "[Ce(C₆H₄O₂)₂(H₂O)₄]⁻", "spin": "doublet", "spins_tried": ["doublet"], "ωB97M-V_⟨S²⟩": 0.751, "coordination_number": 8, "shape": "distorted dodecahedral", "bonds_to_the_centre": [{"donor": "phenolic O of C₆H₄O₂", "B3LYP-D4_lengths_Å": [2.338, 2.341, 2.493, 2.499], "ωB97M-V_bond_orders": [0.6, 0.59, 0.41, 0.4]}, {"donor": "H₂O", "B3LYP-D4_lengths_Å": [2.683, 2.69, 2.829, 2.843], "ωB97M-V_bond_orders": [0.23, 0.23, 0.17, 0.17]}], "ωB97M-V_charges_e": {"Ce": 1.33, "C₆H₄O₂, on average": -1.29, "H₂O, on average": 0.07}, "ωB97M-V_spin_on_the_centre": 1.01, "most_positive_proton": {"on": "O", "ωB97M-V_charge_e": 0.421, "B3LYP-D4_bond_length_Å": 0.97}, "ωB97M-V_levels_eV": {"highest filled": -7.055, "lowest empty": 0.542}, "ωB97M-V_dipole_D": 10.22, "ωB97M-V_SMD_solvation_energy_kJ_per_mol": -318.6, "B3LYP-D4_zero_point_energy_kJ_per_mol": 699.4, "symmetry_number": 1.0, "searched": {"relaxations by the learned potential": 672, "constitutions ranked by DFT": 104, "forms that DFT began to relax": 30}, "other_forms": [{"form": "[Ce(C₆H₄O₂)₂(H₂O)₃]⁻", "spin": "doublet", "shape": "capped trigonal prismatic", "donors": {"phenolic O of C₆H₄O₂": 4, "H₂O": 3}, "free_energy_above_it_with_no_outer_waters_kJ_per_mol": {"ωB97M-V": -6.2, "PBE0-D3(BJ)": -10.6, "r²SCAN-D4": -5.2, "LC-ωPBE-D3(BJ)": -11.8}}, {"form": "[Ce(C₆H₄O₂)₂(H₂O)₂]⁻", "spin": "doublet", "shape": "pentagonal pyramidal", "donors": {"phenolic O of C₆H₄O₂": 4, "H₂O": 2}, "free_energy_above_it_with_no_outer_waters_kJ_per_mol": {"ωB97M-V": -0.6, "PBE0-D3(BJ)": -6.8, "r²SCAN-D4": 1.4, "LC-ωPBE-D3(BJ)": -9.4}}], "B3LYP-D4_harmonic_wavenumbers_cm⁻¹": "10 30 35 39 42 61 66 68 74 88 90 95 103 132 139 173 175 192 193 199 208 220 227 245 256 267 270 312 315 341 346 394 407 424 437 479 480 516 520 571 584 585 587 588 594 607 612 753 754 759 762 767 768 800 806 865 866 873 875 933 934 974 974 1042 1043 1104 1104 1140 1141 1223 1224 1278 1282 1282 1286 1350 1350 1465 1466 1509 1512 1566 1570 1574 1594 1607 1607 1614 1614 3153 3153 3158 3158 3169 3169 3182 3182 3345 3350 3612 3643 3813 3815 3816 3816", "B3LYP-D4_atoms_Å": "Ce 0.000 0.000 0.000; O 0.090 -1.987 1.503; C -1.077 -2.616 1.704; C -1.229 -3.691 2.592; C -2.473 -4.325 2.758; C -3.580 -3.887 2.028; C -3.447 -2.811 1.133; C -2.215 -2.163 0.954; O -2.044 -1.136 0.114; H -0.354 -4.028 3.157; H -2.567 -5.161 3.458; H -4.551 -4.374 2.150; H -4.309 -2.460 0.557; O -0.983 2.132 -0.856; C -1.449 2.971 0.081; C -2.125 4.163 -0.217; C -2.586 5.013 0.804; C -2.370 4.673 2.141; C -1.694 3.483 2.461; C -1.227 2.620 1.456; O -0.582 1.477 1.716; H -2.287 4.420 -1.269; H -3.111 5.937 0.545; H -2.724 5.327 2.943; H -1.520 3.207 3.506; O 1.179 -2.421 -0.913; O -0.556 0.146 -2.628; O 1.686 2.041 -0.996; O 2.280 -0.390 1.360; H 1.855 -1.102 1.878; H 0.560 -2.894 -1.490; H -1.004 0.999 -2.458; H 2.030 1.877 -1.886; H 2.476 0.312 2.000; H -1.257 -0.460 -2.914; H 0.760 2.369 -1.128; H 0.854 -2.593 0.007", "forms_compared_with_outer_waters": {"about": "Each is from its own search, and as DFT left it. Their free energies are by ωB97M-V and the learned potential's vibrations, and are unsure by about 10 kJ/mol. ", "forms": [{"form": "[Ce(C₆H₄O₂)₂(H₂O)₄]⁻", "spin": "doublet", "shape": "square antiprismatic", "donors": {"phenolic O of C₆H₄O₂": 4, "H₂O": 4}, "free_energy_kJ_per_mol": 0}, {"form": "[Ce(C₆H₄O₂)₂(H₂O)₄]⁻", "spin": "doublet", "shape": "dodecahedral", "donors": {"phenolic O of C₆H₄O₂": 4, "H₂O": 4}, "free_energy_kJ_per_mol": 18}, {"form": "[Ce(C₆H₄O₂)₂(H₂O)₂]⁻", "spin": "doublet", "shape": "trigonal prismatic", "donors": {"phenolic O of C₆H₄O₂": 4, "H₂O": 2}, "free_energy_kJ_per_mol": 26}]}, "its_clusters_with_outer_waters": [{"hydrogen_bonds_given_to_the_outer_waters": 7, "hydrogen_bonds_taken_from_them": 10, "ωB97M-V_charge_on_them_e": -0.41, "B3LYP-D4_bonds_to_the_centre_Å": {"phenolic O of C₆H₄O₂": [2.428, 2.43, 2.485, 2.491], "H₂O": [2.644, 2.662, 2.734, 2.759]}, "ωB97M-V_chemical_potential_less_that_with_no_outer_waters_kJ_per_mol": -71.6}], "the_first_cluster's_B3LYP-D4_atoms_Å": "Ce 0.000 0.000 0.000; O -0.183 -2.201 1.139; C -1.430 -2.568 1.475; C -1.707 -3.533 2.455; C -3.033 -3.870 2.778; C -4.090 -3.244 2.115; C -3.829 -2.279 1.129; C -2.513 -1.924 0.802; O -2.208 -1.006 -0.135; H -0.870 -4.019 2.964; H -3.228 -4.621 3.548; H -5.125 -3.501 2.360; H -4.651 -1.786 0.605; O -1.134 2.187 -0.374; C -1.739 2.769 0.670; C -2.514 3.933 0.559; C -3.126 4.501 1.688; C -2.964 3.909 2.942; C -2.190 2.744 3.071; C -1.578 2.162 1.952; O -0.820 1.050 2.030; H -2.632 4.392 -0.427; H -3.727 5.408 1.579; H -3.435 4.347 3.826; H -2.053 2.273 4.048; O 0.482 -3.455 -1.205; O -0.402 0.237 -2.603; O 1.568 2.183 -0.624; O 2.186 -0.122 1.514; H 2.160 -0.987 1.994; H -0.324 -3.232 -1.720; H -0.988 1.002 -2.797; H 1.897 1.971 -1.523; H 2.056 0.549 2.224; H 0.464 0.504 -2.974; H 0.679 2.586 -0.732; H 0.270 -3.097 -0.306; O 2.011 -1.199 -1.413; H 1.618 -2.105 -1.469; H 2.865 -1.265 -0.930; O -4.317 0.591 -0.817; H -4.245 0.714 -1.788; H -3.546 0.017 -0.576; O 4.351 -0.812 0.038; H 4.790 -0.077 -0.416; H 3.702 -0.389 0.649; O -1.894 2.582 -2.794; H -1.398 3.310 -3.195; H -1.629 2.549 -1.813; O 0.991 -0.849 4.979; H 0.036 -0.790 4.736; H 1.351 -1.480 4.319; O -1.987 -2.565 -2.314; H -2.625 -3.275 -2.144; H -2.091 -1.937 -1.542; O 2.700 3.298 1.713; H 2.358 2.915 0.878; H 2.312 2.738 2.413; O 2.269 0.942 -3.036; H 2.886 0.946 -3.782; H 2.363 0.065 -2.592; O 1.333 1.549 3.535; H 0.486 1.406 3.027; H 1.345 0.798 4.171; O -1.599 -0.592 4.019; H -1.780 -1.451 3.600; H -1.341 0.004 3.262; O -4.023 1.041 -3.593; H -3.273 1.649 -3.404; H -3.600 0.231 -3.963; O -2.828 -1.274 -4.581; H -2.490 -1.744 -3.778; H -2.032 -1.035 -5.080; O 1.762 -2.471 2.815; H 0.969 -2.505 2.185; H 2.275 -3.278 2.668"}], "run_times": ["a search by a learned potential (OrbMol-v2, with a cheap continuum), with single points by B3LYP-D4 in C-PCM water in PySCF, 3 runs (3 to 34 atoms): 18 to 2,082 s each on 8 vCPUs (AMD EPYC, Intel Xeon).", "relaxation of the likeliest forms by B3LYP-D4 in C-PCM water, in PySCF, 6 runs (34 to 37 atoms): 894 to 6,766 s each on 16 vCPUs (AMD EPYC, Intel Xeon).", "a search by a learned potential (OrbMol-v2, with a cheap continuum), with single points and forces by B3LYP-D4 in C-PCM water in PySCF, 2 runs (37 atoms): 3,955 to 4,460 s each on 8 vCPUs (AMD EPYC, Intel Xeon).", "a search by a learned potential (OrbMol-v2, with a cheap continuum and a closed-shell stand-in for the centre), with single points by B3LYP-D4 in C-PCM water in PySCF (37 atoms): 3,652 s on 8 vCPUs (AMD EPYC).", "a search by a learned potential (OrbMol-v2, with a cheap continuum and a closed-shell stand-in for the centre), with single points and forces by B3LYP-D4 in C-PCM water in PySCF, 2 runs (37 atoms): 4,218 to 5,363 s each on 8 vCPUs (AMD EPYC).", "relaxation of the likeliest forms by B3LYP-D4 in C-PCM water, in PySCF, 2 runs (3 to 12 atoms): 17 to 85 s each on 4 vCPUs (AMD EPYC).", "vibrations by B3LYP-D4 in C-PCM water, in PySCF, 2 runs (3 to 12 atoms): 5 to 221 s each on 4 vCPUs (AMD EPYC).", "def2-TZVPD single points in PySCF, in four functionals in SMD water, and in ωB97M-V also in C-PCM and a vacuum, 3 runs (3 to 22 atoms): 11 to 1,536 s each on 4 vCPUs (AMD EPYC).", "def2-TZVPD single points in PySCF, in four functionals in SMD water, and in ωB97M-V also in C-PCM and a vacuum, 13 runs (25 to 34 atoms): 931 to 2,587 s each on 8 vCPUs (AMD EPYC, Intel Xeon).", "def2-TZVPD single points in PySCF, in four functionals in SMD water, and in ωB97M-V also in C-PCM and a vacuum, 14 runs (31 to 40 atoms): 1,303 to 3,207 s each on 16 vCPUs (AMD EPYC, Intel Xeon).", "vibrations by B3LYP-D4 in C-PCM water, in PySCF, 11 runs (28 to 37 atoms): 882 to 2,318 s each on 32 vCPUs (AMD EPYC, Intel Xeon).", "a search of outer waters by a learned potential (OrbMol-v2, with a cheap continuum), 8 runs (48 to 76 atoms): 1,015 to 2,349 s each on 32 vCPUs (AMD EPYC, Intel Xeon).", "relaxation with outer waters by B3LYP-D4 in C-PCM water, in PySCF, 9 runs (64 to 76 atoms): 1,764 to 5,426 s each on 32 vCPUs (AMD EPYC, Intel Xeon).", "a search of outer waters by a learned potential (OrbMol-v2, with a cheap continuum), with a closed-shell stand-in for the centre, 5 runs (64 to 76 atoms): 1,721 to 2,791 s each on 32 vCPUs (AMD EPYC, Intel Xeon).", "def2-TZVPD single points in PySCF, in three functionals in SMD water, 4 runs (70 to 76 atoms): 1,827 to 2,593 s each on 60 vCPUs (Intel Xeon).", "def2-TZVPD single points in PySCF, in three functionals in SMD water (64 atoms): 1,810 s on 32 vCPUs (AMD EPYC).", "vibrations with outer waters by B3LYP-D4 in C-PCM water, in PySCF, 27 runs (48 to 76 atoms): 985 to 5,276 s each on 32 vCPUs (AMD EPYC, Intel Xeon).", "relaxation with outer waters by B3LYP-D4 in C-PCM water, in PySCF, 3 runs (48 atoms): 545 to 1,096 s each on 16 vCPUs (AMD EPYC).", "def2-TZVPD single points in PySCF, in three functionals in SMD water, 3 runs (48 atoms): 778 to 1,150 s each on 16 vCPUs (AMD EPYC, Intel Xeon).", "a search by a learned potential (OrbMol-v2, with a cheap continuum), with single points by B3LYP-D4 in C-PCM water in PySCF (46 atoms): 4,316 s on 16 vCPUs (Intel Xeon).", "relaxation of the likeliest forms by B3LYP-D4 in C-PCM water, in PySCF, 5 runs (40 to 46 atoms): 2,737 to 7,371 s each on 32 vCPUs (AMD EPYC, Intel Xeon).", "a search by a learned potential (OrbMol-v2, with a cheap continuum), with single points and forces by B3LYP-D4 in C-PCM water in PySCF, 2 runs (46 atoms): 4,143 to 4,167 s each on 16 vCPUs (AMD EPYC).", "a search by a learned potential (OrbMol-v2, with a cheap continuum and a closed-shell stand-in for the centre), with single points by B3LYP-D4 in C-PCM water in PySCF (43 atoms): 4,716 s on 16 vCPUs (Intel Xeon).", "a search by a learned potential, with no result as it passed its time limit: 5,404 s on 16 vCPUs (AMD EPYC).", "a search by a learned potential (OrbMol-v2, with a cheap continuum and a closed-shell stand-in for the centre), with single points and forces by B3LYP-D4 in C-PCM water in PySCF (46 atoms): 4,200 s on 32 vCPUs (Intel Xeon).", "a search for forms with more bound waters by a learned potential (OrbMol-v2, with a cheap continuum), with single points by B3LYP-D4 in C-PCM water in PySCF (40 atoms): 615 s on 16 vCPUs (AMD EPYC).", "relaxation with outer waters in PySCF, with no result as it ran out of memory: 672 s on 32 vCPUs (AMD EPYC).", "relaxation with outer waters by B3LYP-D4 in C-PCM water, in PySCF (76 atoms): 4,924 s on 60 vCPUs (Intel Xeon)."]}